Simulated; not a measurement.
{"formula": "Sr6Y2Al4O15", "space_group": "C2", "property": "point defect", "of": {"defect": "O vacancy", "site": ["O", "4c", 0.0706, 0.6136, 0.6918]}, "method": {"name": "HSE06 supercell at one k-point, with the atoms held where r²SCAN left them after a search in PBEsol, and corrected for its size", "program": "VASP 6.6.1, with our DFT code for the band gap and the permittivities, and pydefect 0.10.1 for the correction", "known_error": "Seven anion vacancies' levels were 0.5 eV from measured ones on average."}, "notes": ["The remaining notes are on the crystal's structure and ground state.", "The gap in r²SCAN is typically 20 to 30% too narrow, by our tests."], "caution": "Some of these results are doubtful; see the notes after them.", "structure": {"cell": {"a": 17.58, "b": 5.733, "c": 7.697, "beta": 90.75}, "sites": [["Sr", "2a", 0, 0, 0], ["Sr", "2b", 0, 0.9351, 0.5], ["Sr", "4c", 0.1591, 0.5644, 0.9671], ["Sr", "4c", 0.1733, 0.5451, 0.5042], ["Y", "4c", 0.157, 0.0404, 0.2463], ["Al", "4c", 0.0131, 0.5004, 0.2267], ["Al", "4c", 0.1907, 0.0521, 0.7561], ["O", "2a", 0, 0.5037, 0], ["O", "4c", 0.0432, 0.2159, 0.272], ["O", "4c", 0.0706, 0.6136, 0.6918], ["O", "4c", 0.0883, 0.7039, 0.2589], ["O", "4c", 0.1371, 0.0324, 0.9481], ["O", "4c", 0.1592, 0.0398, 0.5372], ["O", "4c", 0.2399, 0.3199, 0.7667], ["O", "4c", 0.2393, 0.3293, 0.2269]], "relaxed_in": "r²SCAN", "starting_structure": "a calculated one from the Materials Project"}, "values": {"host_band_gap_eV": 5.72, "stable_charges": [2, 1, 0], "further_charges_may_be_stable": true, "transition_levels": [{"charges": "+2/+1", "above_valence_band_eV": 2.94, "below_conduction_band_eV": 2.79}, {"charges": "+1/0", "above_valence_band_eV": 3.65, "below_conduction_band_eV": 2.07}]}, "ground_state": {"method": "r²SCAN", "program": "our DFT code", "energy_above_hull_meV_per_atom": 0, "magnetic_order": "none"}, "notes_on_the_results": {"notes": ["From another starting structure this defect rearranged the whole cell, so a lower form exists, its energies are upper limits, and its levels may be wrong.", "Charges from +2 to 0 were calculated, in a supercell of 81 atoms whose images lie 9.6 Å apart. There, at one k-point, VASP relaxed seven defect structures with PBEsol, and then, with r²SCAN, the best at each charge that the defect held. A relaxation stops, often at its first step in the second functional, once it is predicted to gain under 4 meV more in the first or 8 meV in the second, and that gain is counted. One that runs out of steps may have up to 50 meV left. The size correction (after Kumagai and Oba) uses a static permittivity of 12 to 21 by axis. Of two sites it is on the one that is lowest at a charge of +2, by 0.49 eV in PBEsol. Its other charges were started only there, and on another site its levels may differ. Of the eight sites that O has, only three were calculated.", "VASP then ran HSE06 on three of the defect's structures and on the perfect cell, with the atoms held. Those are the states that were stable in r²SCAN or might become so, and the hybrid hasn't tested any other charge. The valence-band top is the perfect cell's highest level, moved by r²SCAN's step from its k-point to the true top, and the gap of 5.7 eV is HSE06's by our DFT code.", "As the Fermi level rises through the gap, the defect's charge goes from +2 to +1, then 0. (+2/+1) lies 2.94 eV above the valence-band top and 2.79 eV below the conduction-band bottom. (+1/0) lies 3.65 eV above the valence-band top and 2.07 eV below the conduction-band bottom. No negative state was found to be stable in the gap.", "Counting from the valence-band top, the study from r²SCAN's energies, in the same gap, has (+2/+1) at 2.86 eV; (+1/0) at 3.74 eV.", "At a charge of +2, its nearest Al (at first 1.73 Å away) moves about 0.25 Å outwards. At a charge of +1, with one unpaired electron and 32% of the atoms' spin on one Al, its nearest Al (at first 1.73 Å away) moves about 0.05 Å inwards. At a charge of 0, its nearest Al (at first 1.73 Å away) moves about 0.15 Å inwards.", "It didn't settle on every site, so a lower one may have been missed. No run was made at a negative charge, since the search stops where PBEsol shows no level of the defect's own for more electrons, so such a state isn't ruled out.", "HSE06 often makes so wide a gap too narrow, by a few tenths of an eV or, in the widest, by over 2 eV, so levels may lie further from one edge or both than is given, and one just inside the true gap may be missed."]}, "run_times": {"this_property": ["Our DFT code, r²SCAN single point (27 atoms, 24 k-points): 18 s on 4 vCPUs (Intel Xeon).", "Our DFT code, HSE06 single point with band energies (27 atoms, 15 k-points, bands at 3 k-points): 6.9 min on 16 vCPUs (Intel Xeon).", "Our DFT code, r²SCAN single point with band energies (27 atoms, 50 k-points, bands at 4 k-points): 35 s on 16 vCPUs (Intel Xeon).", "Our DFT code, r²SCAN DFPT Γ-point phonons, permittivity and Born charges with their ground state (27 atoms, 24 k-points, 48-point k-mesh for the field's response in a reduced basis): 33 min on 16 vCPUs (Intel Xeon).", "pydefect, finite-size charge corrections, 10 runs: 2 to 4 s each on 4 vCPUs, summing to 28 s.", "Its runs, timed or not, include those on the perfect crystal, and the semilocal search for the defect's structures."]}}